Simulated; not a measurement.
{"formula": "CaVSi4O10", "space_group": "P4/ncc", "property": "Bader charges", "method": {"name": "r²SCAN+U (U = 1 eV on V), with Bader's analysis of the density", "program": "our DFT code", "known_error": "In our tests on over 100 crystals, our DFT code's and VASP's mean charges of an element differed by 0.01 e in the median, and by about 0.3 e at most, in perchlorates, where our DFT code's match a calculation with all the electrons."}, "notes": ["Sites are numbered by element in the order of the structure's list, and are given only where an element's atoms differ by 0.05 e or more.", "A Bader charge is not an oxidation state: in a salt it's usually smaller, and in an alloy it also counts how the atoms share the space.", "Our own script averages the atoms' charges, and gives any maximum of the density on a bond between two like atoms of a non-metal or metalloid to those atoms.", "The remaining notes are on the crystal's structure and ground state.", "In our tests on oxides, the gap in r²SCAN with a U missed measured ones by 0.5 eV on average, and was about as often too wide as too narrow.", "r²SCAN+U can choose the wrong magnetic order, or give one to a crystal that really has none."], "caution": "The crystal's structure or ground state is in some doubt; see the notes after the results.", "structure": {"origin_choice": 2, "cell": {"a": 7.425, "c": 15.172}, "sites": [["Ca", "4b", 0.75, 0.25, 0], ["V", "4c", 0.25, 0.25, 0.0744], ["Si", "16g", 0.0019, 0.0804, 0.3522], ["O", "8f", 0.5448, 0.4552, 0.25], ["O", "16g", 0.0021, 0.2029, 0.8721], ["O", "16g", 0.0029, 0.645, 0.4182]], "relaxed_in": "r²SCAN+U (U = 1 eV on V)", "starting_structure": "a calculated one from the Materials Project"}, "values": {"mean_charges_e": {"Ca": 1.66, "V": 1.54, "Si": 3.35, "O": -1.66}, "charges_of_unlike_sites_e": {"O1": -1.71, "O2": -1.7, "O3": -1.59}, "mean_basin_volumes_Å3": {"Ca": 12.2, "V": 15.6, "Si": 2.7, "O": 17.0}}, "ground_state": {"method": "r²SCAN+U", "program": "our DFT code", "energy_above_hull_meV_per_atom": 66, "magnetic_order": "antiferromagnetic"}, "notes_on_the_results": {"notes": ["The remaining notes are on the crystal's structure and ground state.", "A distortion to a lower symmetry strains the crystal by up to 0.2% and shifts atoms by up to 0.07 Å, which is averaged out in the structure that is given."]}, "run_times": {"this_property": ["Our DFT code, r²SCAN+U single point with Bader charges (128 atoms, 24 k-points, spin-polarised): 12 min on 16 vCPUs (AMD EPYC)."]}}